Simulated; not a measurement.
{"formula": "YZnSn2", "space_group": "P4/nmm", "property": "Mössbauer parameters", "of": {"nucleus": "119Sn"}, "method": {"name": "r²SCAN", "program": "dft", "known_error": "In our tests its isomer shifts missed 27 measured ones by 0.12 mm/s on average, and its splittings were typically a quarter off, and too large for tin(II)."}, "notes": ["The parameters are for atoms at rest. Velocities are for the γ ray of 23.87 keV. The splitting has the sign of eQVzz, for the excited level's tabulated quadrupole moment Q of −132 mb (Stone, IAEA, INDC(NDS)-0833, 2021). A site's number counts its element's sites in the structure's order.", "The isomer shift is against CaSnO₃ or SnO₂, from the density at the nucleus by a straight line that is fitted to the measured shifts of 27 sites. How well it ranks similar crystals hasn't been tested.", "Spin–orbit coupling is left out, which can move the gradients at and beside Sn. In our tests it moved some heavy elements' by next to nothing, and Bi's in Bi₂Se₃ by over half.", "The remaining notes are on the crystal's structure and ground state.", "r²SCAN puts grey tin, the reference for Sn, about 0.1 eV per atom too far below white tin, the metal (against the real difference in Mehl et al., arXiv:2010.07168). So a metal's formation energy can be about 0.1 eV too high for each Sn atom, as our fit to measured intermetallics also finds, with a wide scatter. That changes its energy above the hull only where elemental Sn is a competing phase."], "structure": {"origin_choice": 2, "cell": {"a": 4.334, "c": 9.9}, "sites": [["Y", "2c", 0.25, 0.25, 0.2497], ["Zn", "2a", 0.75, 0.25, 0], ["Sn", "2b", 0.75, 0.25, 0.5], ["Sn", "2c", 0.25, 0.25, 0.8224]], "relaxed_in": "r²SCAN", "starting_structure": "a calculated one from the Materials Project"}, "values": {"sites": {"Sn1": {"isomer_shift_mm_per_s": 2.16, "quadrupole_splitting_mm_per_s": 1.43, "Vzz_1e21_V_per_m2": -17.3, "asymmetry": 0, "Vzz_axis": "along c"}, "Sn2": {"isomer_shift_mm_per_s": 2.1, "quadrupole_splitting_mm_per_s": -1.38, "Vzz_1e21_V_per_m2": 16.6, "asymmetry": 0, "Vzz_axis": "along c"}}, "mean_isomer_shift_mm_per_s": 2.13}, "ground_state": {"method": "r²SCAN", "program": "dft", "energy_above_hull_meV_per_atom": 32, "magnetic_order": "none"}, "notes_on_the_results": {"notes": ["By Löwdin's projections, Sn1's valence shell holds 1.44 s and 2.70 p electrons, of which the p orbital along the axis of Vzz holds 1.07 electrons, and the two across it 0.81 each on average; Sn2's valence shell holds 1.52 s and 3.33 p electrons, of which the p orbital along the axis of Vzz holds 1.02 electrons, and the two across it 1.16 each on average. These counts move charge from anions to cations, so they compare only between sites with like neighbours, and to about 0.03 electron. In our tests such counts followed large changes of a gradient, but not always those of about 10%. In a few test crystals an s electron was worth about +3.6 mm/s of shift, and a p electron −0.4."]}, "run_times": {"this_property": ["r²SCAN single point with electric field gradients (8 atoms, 2,250 k-points): 13 s on 16 vCPUs (AMD EPYC).", "r²SCAN single point with electric field gradients (8 atoms, 1,024 k-points): 17 s on 4 vCPUs (AMD EPYC).", "r²SCAN single point (8 atoms, 486 k-points): 18 s on 4 vCPUs (AMD EPYC).", "Together these used 5.8 vCPU-minutes."]}}